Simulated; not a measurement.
{"formula": "K5RhO4F2", "space_group": "Amm2", "property": "spin–orbit splittings at the band edges", "method": {"name": "r²SCAN with spin–orbit coupling", "program": "dft", "known_error": "In our tests on 11 semiconductors with no atom heavier than tellurium, r²SCAN's split-off energies were typically 5% under the measured ones (in Carrier and Wei, arXiv:cond-mat/0403409), while its gaps are usually too narrow, and its spin splittings have had only one test against measurement (Sakano et al., arXiv:1205.3005)."}, "notes": ["The bands, and so the gap, were made self-consistent with spin–orbit coupling, with no atom moved.", "Coordinates of k are in the reciprocal axes of the conventional cell.", "The remaining notes are on the crystal's structure and ground state.", "In our tests on compounds of Rh, Ir, Pd, Pt or Au with oxygen or a halogen, the gap in r²SCAN was typically 30 to 50% narrower than HSE06's, which may itself be too wide."], "structure": {"cell": {"a": 7.75, "b": 9.436, "c": 6.322}, "sites": [["K", "2a", 0, 0, 0], ["K", "8f", 0.2602, 0.1904, 0.4909], ["Rh", "2b", 0.5, 0, -0.0015], ["O", "4c", 0.3051, 0, 0.1601], ["O", "4e", 0.5, 0.1472, 0.804], ["F", "4d", 0, 0.2179, 0.7486]], "relaxed_in": "r²SCAN", "starting_structure": "a calculated one from the Alexandria database"}, "values": {"r²SCAN_gap_without_the_coupling_eV": 1.19, "r²SCAN_gap_with_the_coupling_eV": 1.19, "valence_top_at": "near k = (0.5, 0, 0.33)", "conduction_bottom_at": "near k = (0, 0, 0.33)", "valence_spin_splitting_meV": 0, "conduction_spin_splitting_meV": 0}, "ground_state": {"method": "r²SCAN", "program": "dft", "energy_above_hull_meV_per_atom": 65, "magnetic_order": "none"}, "notes_on_the_results": {"notes": ["Without the coupling, neither edge is a threefold level that lies clear of the other bands, so no split-off energy is given.", "Spins at the valence edge: the band's two branches lie within 1 meV of each other. The edge is a valley away from the k-points at which time reversal makes them meet, so it has no linear coefficient.", "Spins at the conduction edge: the band's two branches lie within 1 meV of each other. The edge is a valley away from the k-points at which time reversal makes them meet, so it has no linear coefficient."]}, "run_times": {"this_property": ["r²SCAN+SOC single point with band energies (12 atoms, 48 k-points, with a search for the band edges over many further k-points): 32 s on 16 vCPUs (Intel Xeon)."]}}